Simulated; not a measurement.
{"material": "ZrO2 with Y on 12.5% of the cation sites and compensating vacancies on 3.12% of the O sites, as a (111) film at +2% biaxial strain", "wanted": "its permittivity, stiffness and piezoelectric constants", "series": ["ZrO2 with 2n Y on cation sites and n anion vacancies, in a cell of 32 formula units, as a (111) film at +2% strain: the number n changes", "Fluorite oxides with 4 Y on cation sites and 2 anion vacancies, in a cell of 32 formula units, as a (111) film at +2% strain: the host changes", "ZrO2 with 4 X on cation sites and 2 anion vacancies, in a cell of 32 formula units, as a (111) film at +2% strain: the element X changes", "ZrO2 with 4 Y on cation sites and 2 anion vacancies, in a cell of 32 formula units, as a (111) film: the strain changes"], "method": "Plane-wave PAW DFT in our DFT code, at 0 K, in a neutral periodic cell of 32 formula units, Zr28Y4O62, with a smooth cutoff centred at 570 eV (510 in HSE06). Structures were searched with the learned potential PET-MAD, and relaxed on the forces of r²SCAN+rVV10. The cations are in one fixed quasi-random arrangement. Vacancies and guest anions are on the lowest sites that a search of each stress-free phase found. The search for the tetragonal phase leans against forms in which Hf and Zr lose their eighth bond, so such a form can lie lower. The film is a bulk cell with no surfaces, whose plane is held at this strain from the same composition's stress-free polar phase (positive is tensile). It can stretch and shear out of that plane. The other phases are clamped to that plane, each in the lowest of the orientations that fit it best. One that wasn't found may last in an orientation that fits less well. Values in r²SCAN, PBEsol and LDA are each relaxed again in that functional, on its own lattice. Gaps are between the last filled and the first empty level on four k-points that include Γ, after a search for lower electronic states, and HSE06's are on the r²SCAN+rVV10 structures. Optical permittivities and Born charges are by perturbation theory, on k-points that our DFT code refines. The ions' harmonic response, the stiffness and the Berry phases are by finite differences on the k-point (¼, ¼, ¼).", "definitions": "Permittivities are relative and at fixed strain, stiffnesses are at fixed field, and piezoelectric constants are the proper ones. All are those of one domain, with no part from moving walls, hopping defects or a change of phase. Axes 1, 2 and 3 are x, y and z, which lie along or near each cell's a, b and c. In the polar phase a is the long axis, and c points along the polarisation as counted from the fluorite structure. The tetragonal phase has a cell like the fluorite's, and its fourfold axis is that of its largest shift, which is usually a. d33f is along the normal of the film, with the plane across it clamped. A mean is a third of the trace. Stiffnesses are the slopes of the stress in the strained state, and C13 is that of σ3. The effective polar frequency is that at which one vibration with all the Born charges' strength would give the ions' part of the permittivity. The shifts are means along axis 3, for a field or a strain along it, and linearity is tested only there. Coordinations are Hoppe's effective ones.", "known_errors": ["Mean errors of r²SCAN+rVV10 against measurements at room temperature, with marks that were set beforehand: monoclinic and polar fluorites' static permittivity, 17% on 4 values (mark 25%); bulk yttria-stabilised zirconia's static permittivity, 21% on 4 values (mark 20%) and 44% on 1 change with doping, which misses; doped tetragonal and cubic films' static permittivity, 41% on 6 values (mark 25%), which misses; yttria-stabilised zirconia's optical permittivity, 9% on 1 value (mark 10%).", "For HfO2 and its alloys alone, the sizes were off by these amounts: static permittivity −31 to +145% (8 values).", "For ZrO2 and its alloys alone, the sizes were off by these amounts: static permittivity −11 to +27% (6 values); optical permittivity +9% (1 value).", "Laboratories differ by up to about half on these permittivities. Stiffnesses, piezoelectric constants, strained films and uncompensated vacancies weren't checked against measurements.", "Against denser k-meshes, in one or two doped cells, the semilocal permittivities, stiffnesses and e33 moved by 0.2% at most, and the shears' e by under 2%, but the one k-point splits tetragonal HfO2's two equal principal values by up to 6%.", "In 16 polar cells VASP, along our DFT code's patterns of shifts, differed on average by 2.9% in the ions' part of ε33, 3.7% in e33 and 0.6% in C33.", "In 3 doped hafnias, the standard deviation between two or three quasi-random arrangements was 0 to 2% in the monoclinic phase's mean static permittivity, 1 to 5% in the polar one's, 18 to 39% in the tetragonal one's and 7 to 43% in e33.", "In 5 doped zirconias, the standard deviation between two or three quasi-random arrangements was 0 to 1% in the monoclinic phase's mean static permittivity, 1 to 10% in the polar one's, 2 to 7% in the tetragonal one's and 3 to 32% in e33."], "doubts": ["Some of these results are doubtful; see the notes after them."], "phases": {"polar orthorhombic (Pca2₁)": {"mean_static_permittivity": {"r²SCAN+rVV10": 35.5, "r²SCAN": 33.9, "PBEsol": 33.2}, "static_permittivity_normal_to_the_film": {"r²SCAN+rVV10": 35.2, "r²SCAN": 32.2, "PBEsol": 31.6}, "static_permittivity_11_22_33": {"r²SCAN+rVV10": [22.2, 29.8, 54.6], "r²SCAN": [22.6, 31.3, 48.0], "PBEsol": [23.5, 31.5, 44.6]}, "mean_optical_permittivity": {"r²SCAN+rVV10": 4.84, "r²SCAN": 4.81, "PBEsol": 5.28}, "e33_C_per_m2": {"r²SCAN+rVV10": -0.07, "r²SCAN": -0.65, "PBEsol": -0.56}, "e31_C_per_m2": {"r²SCAN+rVV10": 0.14, "r²SCAN": -1.57, "PBEsol": -0.64}, "e32_C_per_m2": {"r²SCAN+rVV10": -1.67, "r²SCAN": -1.98, "PBEsol": -1.46}, "e15_C_per_m2": {"r²SCAN+rVV10": 0.13, "r²SCAN": -0.06, "PBEsol": 0.03}, "e24_C_per_m2": {"r²SCAN+rVV10": 1.0, "r²SCAN": 0.93, "PBEsol": 0.94}, "d33f_pm_per_V": {"r²SCAN+rVV10": 12.78, "r²SCAN": 7.46, "PBEsol": 6.8}, "C11_C22_C33_GPa": {"r²SCAN+rVV10": [270, 347, 360], "r²SCAN": [247, 333, 350], "PBEsol": [269, 332, 346]}, "C23_C13_C12_GPa": {"r²SCAN+rVV10": [117, 80, 106], "r²SCAN": [107, 67, 87], "PBEsol": [112, 84, 103]}, "C44_C55_C66_GPa": {"r²SCAN+rVV10": [51, 34, 73], "r²SCAN": [54, 26, 69], "PBEsol": [53, 38, 73]}, "gap_eV": {"r²SCAN+rVV10": 3.93, "r²SCAN": 3.99, "PBEsol": 3.5, "HSE06": 5.02}, "lattice_constants_A": {"r²SCAN+rVV10": [5.317, 5.148, 5.182], "r²SCAN": [5.334, 5.16, 5.195], "PBEsol": [5.303, 5.136, 5.169]}, "no_value": {"LDA": "It relaxed to a structure nearer to the tetragonal phase. It ended 0.21 Å rms from the pure tetragonal phase, with 0 atoms over 0.7 Å from its sites, and 12% of the way to the polar phase."}, "what_explains_them_in_r²SCAN+rVV10": {"angles_deg": [91.4, 91.6, 91.4], "volume_per_cation_site_A3": 35.42, "density_g_per_cm3": 5.716, "by_element": {"Y": {"coordination": 6.8, "bond_A": 2.313, "bader_charge_e": 2.26, "mean_born_charge_e": 3.98, "shift_against_O_pm_per_MV_per_cm": 8.5, "shift_against_O_pm_per_percent_of_strain": -0.47}, "Zr": {"coordination": 6.3, "bond_A": 2.142, "bader_charge_e": 2.68, "mean_born_charge_e": 5.29, "shift_against_O_pm_per_MV_per_cm": 12.1, "shift_against_O_pm_per_percent_of_strain": -0.19}, "O": {"coordination": 3.3, "bond_A": 2.157, "bader_charge_e": -1.36, "mean_born_charge_e": -2.65}}, "mean_stress_in_the_plane_GPa": 5.5, "anions'_mean_polar_shift_A": 0.208, "vacancies'_and_guest_anions'_sites": [{"what": "anion vacancy", "bonded_sites": ["Zr", "Zr", "Zr"], "nearest_dopant_A": 3.5, "nearest_vacancy_A": 7.1}, {"what": "anion vacancy", "bonded_sites": ["Zr", "Zr", "Zr"], "nearest_dopant_A": 4.5, "nearest_vacancy_A": 7.1}], "effective_polar_frequency_per_cm": 235, "ions'_part_of_the_permittivity_33": {"linear": 49.7, "between fields of ±1 MV/cm": 229.4}, "with_the_ions_clamped": {"e33_C_per_m2": 0.5, "C33_GPa": 402}, "ions'_part_of_e33_C_per_m2": {"linear": -0.57, "between strains of ±0.5%": -0.54}}}, "tetragonal (P4₂/nmc)": {"orientation": "It has its fourfold axis at about 55° to the film's normal.", "mean_static_permittivity": {"r²SCAN+rVV10": 44.0, "r²SCAN": 42.1, "PBEsol": 43.4, "LDA": 36.7}, "static_permittivity_normal_to_the_film": {"r²SCAN+rVV10": 26.3, "r²SCAN": 30.0, "PBEsol": 28.6, "LDA": 25.2}, "static_permittivity's_principal_values": {"r²SCAN+rVV10": [26.1, 40.8, 65.2], "r²SCAN": [27.8, 38.2, 60.2], "PBEsol": [28.1, 43.0, 59.2], "LDA": [25.0, 31.5, 53.5]}, "mean_optical_permittivity": {"r²SCAN+rVV10": 4.9, "r²SCAN": 4.87, "PBEsol": 5.34, "LDA": 5.35}, "gap_eV": {"r²SCAN+rVV10": 4.33, "r²SCAN": 4.32, "PBEsol": 3.84, "LDA": 3.84, "HSE06": 5.47}, "lattice_constants_A": {"r²SCAN+rVV10": [5.204, 5.177, 5.176], "r²SCAN": [5.228, 5.186, 5.189], "PBEsol": [5.187, 5.164, 5.163], "LDA": [5.116, 5.122, 5.143]}, "share_of_Hf_and_Zr_with_eight_bonds_of_those_that_vacancies_allow": {"r²SCAN+rVV10": 0.57, "r²SCAN": 0.38, "PBEsol": 0.52, "LDA": 0.62}, "what_explains_them_in_r²SCAN+rVV10": {"angles_deg": [91.2, 93.0, 92.4], "volume_per_cation_site_A3": 34.78, "density_g_per_cm3": 5.822, "by_element": {"Y": {"coordination": 7.6, "bond_A": 2.348, "bader_charge_e": 2.27, "mean_born_charge_e": 3.96, "shift_against_O_pm_per_MV_per_cm": 1.8}, "Zr": {"coordination": 6.5, "bond_A": 2.155, "bader_charge_e": 2.69, "mean_born_charge_e": 5.34, "shift_against_O_pm_per_MV_per_cm": 2.6}, "O": {"coordination": 3.4, "bond_A": 2.174, "bader_charge_e": -1.36, "mean_born_charge_e": -2.67}}, "mean_stress_in_the_plane_GPa": 5.7, "anions'_mean_tetragonal_shift_along_a_b_c_A": [0.15, 0.12, 0.1], "vacancies'_and_guest_anions'_sites": [{"what": "anion vacancy", "bonded_sites": ["Zr", "Zr", "Zr", "Zr"], "nearest_dopant_A": 4.3, "nearest_vacancy_A": 6.7}, {"what": "anion vacancy", "bonded_sites": ["Zr", "Zr", "Zr", "Zr"], "nearest_dopant_A": 4.4, "nearest_vacancy_A": 6.7}], "effective_polar_frequency_per_cm": 209, "ions'_part_of_the_permittivity_33": {"linear": 46.4, "between fields of ±1 MV/cm": 57.9}}}, "monoclinic (P2₁/c)": {"orientation": "It has its long axis (when stress-free) at about 55° to the film's normal, its twofold axis at about 55° to the film's normal and the normal within its obtuse angle.", "mean_static_permittivity": {"r²SCAN+rVV10": 20.5, "r²SCAN": 20.9, "PBEsol": 21.4, "LDA": 20.1}, "static_permittivity_normal_to_the_film": {"r²SCAN+rVV10": 20.9, "r²SCAN": 21.3, "PBEsol": 21.6, "LDA": 20.3}, "static_permittivity's_principal_values": {"r²SCAN+rVV10": [18.1, 21.1, 22.4], "r²SCAN": [18.0, 21.6, 23.1], "PBEsol": [18.5, 22.1, 23.6], "LDA": [17.8, 20.6, 21.9]}, "mean_optical_permittivity": {"r²SCAN+rVV10": 4.83, "r²SCAN": 4.8, "PBEsol": 5.25, "LDA": 5.25}, "gap_eV": {"r²SCAN+rVV10": 3.98, "r²SCAN": 4.05, "PBEsol": 3.56, "LDA": 3.48, "HSE06": 5.08}, "lattice_constants_A": {"r²SCAN+rVV10": [5.17, 5.357, 5.042], "r²SCAN": [5.192, 5.366, 5.054], "PBEsol": [5.157, 5.347, 5.026], "LDA": [5.103, 5.313, 4.989]}, "what_explains_them_in_r²SCAN+rVV10": {"angles_deg": [90.6, 95.0, 90.7], "volume_per_cation_site_A3": 34.77, "density_g_per_cm3": 5.824, "by_element": {"Y": {"coordination": 6.7, "bond_A": 2.284, "bader_charge_e": 2.24, "mean_born_charge_e": 3.98, "shift_against_O_pm_per_MV_per_cm": 0.66}, "Zr": {"coordination": 6.5, "bond_A": 2.134, "bader_charge_e": 2.67, "mean_born_charge_e": 5.24, "shift_against_O_pm_per_MV_per_cm": 0.64}, "O": {"coordination": 3.3, "bond_A": 2.144, "bader_charge_e": -1.35, "mean_born_charge_e": -2.62}}, "mean_stress_in_the_plane_GPa": -1.4, "vacancies'_and_guest_anions'_sites": [{"what": "anion vacancy", "bonded_sites": ["Y", "Zr", "Zr"], "nearest_dopant_A": 2.1, "nearest_vacancy_A": 5.5}, {"what": "anion vacancy", "bonded_sites": ["Zr", "Zr", "Zr"], "nearest_dopant_A": 3.5, "nearest_vacancy_A": 5.5}], "effective_polar_frequency_per_cm": 331, "ions'_part_of_the_permittivity_33": {"linear": 16.7, "between fields of ±1 MV/cm": 16.8}}}}, "changes": {"from": "ZrO2 with Y on 12.5% of the cation sites and compensating vacancies on 3.12% of the O sites, as a (111) film at 0% biaxial strain", "the polar phase's static permittivity normal to the film": {"r²SCAN+rVV10": 10.3, "r²SCAN": 6.9, "PBEsol": 5.6, "methods_agree_on_the_sign": "yes"}, "the polar phase's e33, in C/m²": {"r²SCAN+rVV10": 0.85, "r²SCAN": 0.09, "PBEsol": 0.31, "methods_agree_on_the_sign": "yes"}, "the polar phase's d33 with its plane clamped, in pm/V": {"r²SCAN+rVV10": 13.27, "r²SCAN": 8.03, "PBEsol": 7.22, "methods_agree_on_the_sign": "yes"}, "the tetragonal phase's static permittivity normal to the film, with its fourfold axis at about 55° to the film's normal": {"r²SCAN+rVV10": -3.2, "r²SCAN": -0.2, "PBEsol": -3.0, "LDA": -4.6, "methods_agree_on_the_sign": "too close to tell", "note": "In at least one method the other case's tetragonal cell is far from its pure phase."}}, "r²SCAN+rVV10_structure_of_the_polar_phase": {"cell_A": [[10.632, -0.113, -0.149], [-0.145, 10.293, -0.149], [-0.145, -0.113, 10.363]], "fractional_positions": {"Y": "0.9935 0.9933 0.9926; 0.7617 0.4909 0.7425; 0.4948 0.4876 0.4957; 0.5084 0.2521 0.2437", "Zr": "0.9817 0.9945 0.4996; 0.9910 0.7620 0.7412; 0.0108 0.7583 0.2454; 0.9849 0.4943 0.0014; 0.9902 0.4955 0.4969; 0.0147 0.2612 0.7480; 0.0143 0.2603 0.2463; 0.7619 0.0003 0.7498; 0.7689 0.9973 0.2460; 0.7369 0.7603 0.0022; 0.7301 0.7609 0.4982; 0.7649 0.4947 0.2492; 0.7392 0.2614 0.0008; 0.7538 0.2587 0.4816; 0.4888 0.9927 0.0043; 0.4712 0.9685 0.4975; 0.5162 0.7549 0.7567; 0.5130 0.7495 0.2452; 0.4834 0.4946 0.0038; 0.5084 0.2586 0.7652; 0.2661 0.9919 0.7542; 0.2654 0.9990 0.2589; 0.2443 0.7675 0.0190; 0.2281 0.7524 0.5107; 0.2753 0.4764 0.7391; 0.2638 0.4961 0.2564; 0.2358 0.2612 0.0092; 0.2385 0.2533 0.4994", "O": "0.8537 0.8602 0.8672; 0.8764 0.8652 0.6194; 0.8549 0.8668 0.3731; 0.8871 0.8593 0.1262; 0.9420 0.6007 0.8330; 0.8307 0.6049 0.5678; 0.9324 0.6002 0.3274; 0.8253 0.5998 0.0762; 0.8710 0.3541 0.8752; 0.8971 0.3625 0.6165; 0.8708 0.3657 0.3682; 0.8873 0.3657 0.1251; 0.9290 0.0980 0.8128; 0.8105 0.0973 0.5765; 0.9264 0.1084 0.3390; 0.8262 0.1077 0.0870; 0.6092 0.8953 0.8772; 0.6237 0.9073 0.6247; 0.6006 0.8785 0.3778; 0.6386 0.8944 0.1256; 0.6685 0.6583 0.8385; 0.5848 0.6584 0.5960; 0.6795 0.6544 0.3279; 0.5739 0.6578 0.0789; 0.6060 0.3952 0.8737; 0.6306 0.3316 0.6168; 0.6331 0.3915 0.3693; 0.6390 0.3982 0.1158; 0.6758 0.1583 0.8218; 0.6729 0.1384 0.3398; 0.5807 0.1552 0.0647; 0.3583 0.8649 0.8844; 0.3767 0.8530 0.6326; 0.3511 0.8547 0.3827; 0.3900 0.8681 0.1342; 0.4044 0.6067 0.8403; 0.3204 0.5977 0.5870; 0.4282 0.5978 0.3246; 0.3248 0.6075 0.0878; 0.3660 0.3549 0.8757; 0.3845 0.3555 0.6336; 0.3544 0.3592 0.3757; 0.3807 0.3736 0.1210; 0.4287 0.0942 0.8373; 0.3415 0.1009 0.5952; 0.4215 0.0909 0.3540; 0.3318 0.1091 0.0985; 0.1187 0.8458 0.8703; 0.1287 0.8961 0.6252; 0.1035 0.8900 0.3768; 0.1449 0.8931 0.1304; 0.0804 0.6475 0.6028; 0.1751 0.6519 0.3397; 0.0789 0.6581 0.0770; 0.1226 0.4012 0.8697; 0.1408 0.3866 0.6183; 0.1133 0.3905 0.3733; 0.1356 0.4006 0.1232; 0.1755 0.1440 0.8414; 0.0763 0.1529 0.5814; 0.1747 0.1518 0.3348; 0.0820 0.1654 0.0869"}}, "notes_on_the_results": {"doubts": ["In every method the polar cell lies 25 to 28% of the way from the pure phase to the tetragonal phase, so its piezoelectric constants can be far from an undistorted one's.", "Of two searches for the stress-free polar phase, before any neutral vacancy was added, the less distorted cell was kept, which lay 15% of the way to another phase or variant. The other, at 28%, was 20 meV per formula unit lower in r²SCAN+rVV10.", "The polar phase's ions don't respond linearly to fields of ±1 MV/cm in r²SCAN+rVV10, so its linear values may hold only for much smaller ones.", "The methods disagree widely on the polar phase's e33, in C/m²: from -0.65 to -0.07.", "In every method the tetragonal cell has distorted with the cell's own period, and only 38 to 62% of the Hf and Zr that could have eight bonds keep them. That can halve its permittivity.", "The tetragonal phase's ions don't respond linearly to fields of ±1 MV/cm in r²SCAN+rVV10, so its linear values may hold only for much smaller ones."]}, "run_times": ["one phase's search with PET-MAD, and its r²SCAN+rVV10 relaxations in our DFT code, 3 runs (94 atoms): 1,100 to 1,685 s each on 4 vCPUs (AMD EPYC).", "one phase's search with PET-MAD, and its r²SCAN+rVV10 relaxations in our DFT code, 3 runs (94 atoms): 1,841 to 2,904 s each on 8 vCPUs (AMD EPYC).", "one phase's r²SCAN+rVV10 relaxations in our DFT code as a clamped film, with starts and steps from PET-MAD, 3 runs (94 atoms): 245 to 690 s each on 8 vCPUs (Intel Xeon).", "r²SCAN+rVV10 relaxations and responses to fields and strains, for 3 phases, in our DFT code (94 atoms): 6,833 s on 16 vCPUs (Intel Xeon).", "the phases relaxed again in r²SCAN, in our DFT code, with steps from PET-MAD (94 atoms): 222 s on 8 vCPUs (Intel Xeon).", "r²SCAN relaxations and responses to fields and strains, for 3 phases, in our DFT code (94 atoms): 2,857 s on 16 vCPUs (AMD EPYC).", "the phases relaxed again in PBEsol, in our DFT code, with steps from PET-MAD (94 atoms): 322 s on 8 vCPUs (Intel Xeon).", "PBEsol relaxations and responses to fields and strains, for 3 phases, in our DFT code (94 atoms): 1,165 s on 16 vCPUs (Intel Xeon).", "the phases relaxed again in LDA, in our DFT code, with steps from PET-MAD (94 atoms): 337 s on 8 vCPUs (AMD EPYC).", "LDA relaxations and responses to fields and strains, for 2 phases, in our DFT code (94 atoms): 846 s on 16 vCPUs (AMD EPYC).", "HSE06 single points in our DFT code, with a search for lower electronic states (94 atoms): 24 s on one H100."]}